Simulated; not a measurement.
{"formula": "NbVCl6", "space_group": "P-31m", "property": "relaxed structure and formation energy", "method": {"name": "r²SCAN+U+rVV10 (U = 1 eV on V)", "program": "dft", "known_error": "On oxides and halides with a U in our tests, it missed measured formation enthalpies by 0.03 eV per atom and volumes by 2% on average. Its competing phases and elements may have used any of our builds. Put on one zero, their energies agreed within 0.13 meV per atom in nine of ten, but about one magnetic run in fifty ended in another state."}, "notes": ["A learned potential took the relaxation's first steps, and DFT finished it. No distortion of lower symmetry was looked for, except any that an order of spins or orbitals brings, so the crystal may be unstable against one.", "The hull is built from a list of measured and predicted phases of these elements, in the same method. Most of those were relaxed by a learned potential and then loosely by DFT, which in a few left the potential's cell as it was.", "The energies of the metals with a U, and of O₂, F₂ and Cl₂, each have a shift that is fitted to measured formation enthalpies.", "The formation energy is relative to bcc Nb, V's fitted energy and Cl₂'s fitted energy.", "Our list of phases has no other structure of this formula, so none was compared.", "r²SCAN+U+rVV10 can choose the wrong magnetic order, or give one to a crystal that really has none."], "caution": "Some of these results are doubtful; see the notes after them.", "values": {"formation_energy_eV_per_atom": -1.523, "energy_above_hull_meV_per_atom": 41, "band_gap_eV": 0.41, "gap_is_direct": true, "least_direct_gap_eV": 0.41, "density_g_per_cm3": 3.02, "volume_Å3_per_atom": 24.47, "magnetic_order": "ferrimagnetic", "kind_of_order_is_decided_in_this_method": false, "net_moment_μB_per_formula_unit": 2.0, "dimensions_of_bonding": 1, "is_polar": false, "nearest_neighbours_Å": {"Nb–Cl": 2.42, "V–Cl": 2.47}, "neighbours": {"Nb": "6 Cl at 2.42 Å and 2 V at 2.94 Å [NbCl₆ octahedron]", "V": "6 Cl at 2.47 Å and 2 Nb at 2.94 Å [VCl₆ octahedron, angles 86 to 94°]", "Cl": "1 Nb at 2.42 Å and 1 V at 2.47 Å (Nb–Cl–V 74°)"}, "lowest_mixture_of_other_formulas": [{"formula": "NbCl4", "space_group": "C2/m", "share_of_atoms": 0.625, "formation_energy_eV_per_atom": -1.529, "structure_is_from": "the Materials Project"}, {"formula": "VCl2", "space_group": "P-3m1", "share_of_atoms": 0.375, "formation_energy_eV_per_atom": -1.623, "structure_is_from": "the Materials Project"}], "energy_above_that_mixture_meV_per_atom": 41}, "structure": {"cell": {"a": 6.197, "c": 5.885}, "sites": [["Nb", "1a", 0, 0, 0], ["V", "1b", 0, 0, 0.5], ["Cl", "6k", 0.315, 0, 0.2435]], "relaxed_in": "r²SCAN+U+rVV10 (U = 1 eV on V)", "before_relaxation": {"source": "a calculated one, made by putting other elements into a structure from the Materials Project or the Crystallography Open Database and relaxing it with the learned potential PET-OMat", "space_group": "P-31m", "cell": {"a": 6.628, "c": 5.802}, "sites": [["Nb", "1a", 0, 0, 0], ["V", "1b", 0, 0, 0.5], ["Cl", "6k", 0.296, 0, 0.2543]]}}, "notes_on_the_results": {"notes": ["Through its 6 Cl, Nb shares faces with 2 V. Through its 6 Cl, V shares faces with 2 Nb.", "The strongest bonds, judged by their lengths, form chains, and the shortest contact between those is Cl–Cl at 3.67 Å.", "The magnetic order is undecided, since the lowest states are too close to rank with confidence.", "Occupations of the d shells' natural orbitals, out of 1 for each spin, with U = 1 eV on V: V, majority 0.99 × 2, 0.83, 0.18 × 2 and minority 0.14 × 2, 0.12, 0.04 × 2.", "The electrons with a U may settle in several states, and this is the lowest that a search found in this cell.", "The band gap is direct, at L. Both edges of the gap belong to the minority spin. The valence bands are as high at H, to within 0.01 eV.", "The crystal has moments on Nb, which has no U, and in our tests on such compounds the gap in r²SCAN+U+rVV10 was typically a third of HSE06's."]}, "run_times": {"relaxation_and_ground_state": ["r²SCAN+U+rVV10 single point, 3 runs (8 atoms): from 18 s (5×5×5 k-mesh, spin-polarised, light settings) to 35 s (5×5×5 k-mesh, light settings) on 4 vCPUs (Intel Xeon), summing to 86 s.", "r²SCAN+U+rVV10 search for the lowest filling of the orbitals, 2 runs (8 atoms, spin-polarised, light settings): 14 s (3×3×3 k-mesh) and 29 s (12 k-points) on 4 vCPUs (Intel Xeon).", "r²SCAN+U+rVV10 single point, 8 runs (8 atoms, spin-polarised): from 7 s (36 k-points, light settings) to 20 s (4×4×4 k-mesh) on 4 vCPUs (Intel Xeon), summing to 99 s.", "r²SCAN+U+rVV10 single point, 10 runs (spin-polarised, light settings): from 7 s (16 atoms, 75 k-points) to 80 s (32 atoms, 48 k-points) on 16 vCPUs, summing to 3.8 min.", "r²SCAN+U+rVV10 relaxation, 2 runs (8 atoms, spin-polarised): 20 s (5×5×5 k-mesh, 4 steps) and 48 s (96 k-points, 8 steps) on 4 vCPUs (Intel Xeon).", "r²SCAN+U+rVV10 relaxation, 3 runs (spin-polarised): from 12 s (8 atoms, 252 k-points, 3 steps) to 46 s (16 atoms, 144 k-points, 2 steps) on 16 vCPUs, summing to 76 s.", "r²SCAN+U+rVV10 single point with band energies, 3 runs (8 atoms, 252 k-points, spin-polarised): from 18 s (bands at 26 k-points) to 31 s (bands at 108 k-points) on 4 vCPUs, summing to 72 s.", "Together these used 1.7 vCPU-hours."]}}